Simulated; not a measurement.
{"formula": "Ag3ZnAl2", "space_group": "Pmmn", "property": "optical response and colour of a metal", "method": {"name": "r²SCAN", "program": "dft", "known_error": "In our tests on 21 metals, its reflectance near 633 nm missed the measured one by 4 percentage points in the median, but by 19 to 28 in copper, TiN and AuAl₂, and in an earlier test by 38 in VN."}, "notes": ["The spectrum is that of independent particles, without local fields or spin–orbit coupling. The free electrons' damping isn't calculated, but taken as 0.1 eV. The transitions between bands are smeared by 0.1 eV, and their lifetimes, which would smooth peaks and dips, are left out.", "A reflectance is a flat surface's at normal incidence, and the colour is that of its mirror reflection in daylight. They and ε are means over polarisations. The film is free-standing and has that mean ε, and the sunlight is AM1.5G. The sphere is far smaller than the wavelength, and a value for a range is a mean over photon energy.", "r²SCAN puts the filled d bands of Ag too high, so any transitions from them begin too low, in a true metal by some tenths of an eV.", "The lowest plasmon is taken as the first energy at which ε₁ rises through zero with an ε₂ under 2, or under 5 if that zero is sharp. The strongest peak of energy loss can lie far higher. Over 8 eV ε₁ often grazes zero, so the plasmon can be many eV wide, and another zero could have counted. Its energy hasn't been tested against measurement."], "values": {"unscreened_plasma_energy_of_free_electrons_eV": 6.95, "least_unscreened_plasma_energy_over_polarisations_eV": 6.52, "polarisation_of_plasmon_and_onset": "along a", "lowest_plasmon_eV": 10.35, "interband_onset_eV": null, "reflectance_percent": {"450 nm": 68, "550 nm": 69, "633 nm": 68, "650 nm": 67}, "permittivity_at_633_nm": {"ε1": -11, "ε2": 28}, "interband_ε2": {"0.5 eV": 66, "0.75 eV": 39, "1 eV": 25, "1.25 eV": 24, "1.5 eV": 23, "2 eV": 27, "3 eV": 14, "5 eV": 3.3}, "plasmonic_quality_−ε1/ε2_at_633_nm": 0.41, "colour_CIELAB": {"L*": 86, "a*": -1, "b*": 0, "C*": 1}, "sunlight_absorbed_by_an_opaque_piece_percent": 27, "daylight_through_a_10_nm_film_percent": 16, "width_of_hyperbolic_range_eV": 0.0, "absorption_of_a_small_sphere_in_water_um2_per_um3": {"400 to 700 nm": 11, "700 to 1350 nm": 4.1}, "mean_interband_ε2_from_800_to_2500_nm": 32}, "structure": {"origin_choice": 2, "cell": {"a": 4.666, "b": 8.711, "c": 4.749}, "sites": [["Ag", "2a", 0.25, 0.25, 0.095], ["Ag", "4e", 0.25, 0.5819, 0.1025], ["Zn", "2b", 0.25, 0.75, 0.5947], ["Al", "4e", 0.25, 0.0846, 0.5894]], "relaxed_in": "r²SCAN", "starting_structure": "a calculated one from the Alexandria database"}, "ground_state": {"method": "r²SCAN", "program": "dft", "energy_above_hull_meV_per_atom": 10, "magnetic_order": "none"}, "notes_on_the_results": {"notes": ["The free electrons' plasma energy is 6.95 eV (7.4 along a, 6.9 along b and 6.5 along c). The plasmon is given for light polarised along a, where the crystal conducts best. With the transitions between bands, the lowest plasmon lies at 10.35 eV, where that polarisation's ε₁ rises through zero and ε₂, with the free electrons' part, is 1.5.", "For light polarised along a, the ε₂ of the transitions between bands is already over 1 at 0.3 eV, the lowest energy that is looked at, so no onset is given. A clear window, in which it stays under 1 just above the plasmon, is looked for only where the plasmon lies under 5 eV.", "At 633 nm, by axis, ε is −22 + 24i along a, −6.6 + 40i along b and −6.1 + 20i along c. Depending on the polarisation, it reflects 76% along a, 67% along b and 60% along c, a contrast of 15 points by the unrounded values.", "The absorption of a small sphere of it in water has no strong, clear peak between 0.5 and 5 eV, but rises to 164 μm² per μm³ by 5 eV. The sphere's plasmon needs ε₁ near −3.5 and a small ε₂.", "From 1.43 eV to 1.81 eV, ε₁ is negative for one polarisation and positive for another. But to count as hyperbolic it has to be larger in size than ε₂ in both, and no such range is 0.05 eV wide. Within that stretch it comes nearest at 1.56 eV, where ε is −27 + 31i along a, 7.2 + 27i along b and −10 + 17i along c."]}, "run_times": {"this_property": ["r²SCAN single point with independent-particle optics (12 atoms, 320 k-points, 160-point k-mesh for the optics, 136 bands, k·p interpolation between the k-points): 2.1 min on 4 vCPUs (AMD EPYC)."]}}